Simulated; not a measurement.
{"formula": "Ti5Fe3", "space_group": "P4/mmm", "property": "magnetic moments under pressure", "method": {"name": "r²SCAN, from cells of slightly less and more volume with the shape and atoms relaxed, at 0 K", "program": "dft", "known_error": "In our tests of r²SCAN on three strongly magnetic metals, the net moment's fall with pressure was within 12% of the measured one in two of them, but three times too small in YFe₂, and in 29 crystals whose d ln m/d ln V was 1 or more, another meta-GGA found no magnetic order in half, and typically differed by a factor of two in the rest."}, "notes": ["The remaining notes are on the crystal's structure and ground state.", "r²SCAN puts the magnetic metals Cr, Fe and Co too low in energy beside many of their compounds, so one that has been made can seem unstable, most of all where that element is among its competing phases."], "caution": "The crystal's structure or ground state is in some doubt; see the notes after the results.", "values": {"log_moment_slope_with_log_volume": null, "hydrostatic_bulk_modulus_GPa": 154}, "structure": {"cell": {"a": 2.965, "c": 12.467}, "sites": [["Ti", "1a", 0, 0, 0], ["Ti", "2g", 0, 0, 0.2338], ["Ti", "2h", 0.5, 0.5, 0.3833], ["Fe", "1b", 0, 0, 0.5], ["Fe", "2h", 0.5, 0.5, 0.1174]], "relaxed_in": "r²SCAN", "starting_structure": "a calculated one from the Alexandria database"}, "ground_state": {"method": "r²SCAN", "program": "dft", "energy_above_hull_meV_per_atom": 47, "magnetic_order": "ferromagnetic", "kind_of_order_is_decided_in_this_method": false}, "notes_on_the_results": {"notes": ["With 2% less and more volume (steps of 0.02 in ln V), and the shape and atoms relaxed, in the same magnetic order, the pressure changes by +3.10 and −3.05 GPa, which is a bulk modulus of 154 GPa. Each 1% of volume changes a by 0.32% and c by 0.35%.", "The moments are lost when squeezed, so no slope is given. From the squeezed cell to the stretched one, the integral of the spin density's size is 0.000, 0.168 and 0.210 μB per atom.", "The remaining notes are on the crystal's structure and ground state.", "The magnetic order is undecided, since the lowest states are too close to rank with confidence. DFT often gives a metal weak moments that the real one lacks, so this one's may not be real."]}, "run_times": {"this_property": ["r²SCAN relaxation in a fixed cell, 9 runs (8 atoms, 864 k-points, spin-polarised): from 17 s (1 step) to 32 s (3 steps) on 16 vCPUs (AMD EPYC), summing to 3.8 min."]}}